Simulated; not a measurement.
{"formula": "La2CuScS5", "space_group": "Cmc2_1", "property": "effective masses", "method": {"name": "r²SCAN without spin–orbit coupling or phonons, as the bare bands' conductivity masses, averaged over each edge's carriers at 300 K", "program": "The DFT code and BoltzTraP2 26.3.1"}, "notes": ["A carrier's mass is the harmonic mean over directions.", "The distance to the next band is the least at one k-point, among the states within 0.1 eV of the edge.", "Coordinates of k are in the reciprocal axes of the conventional cell.", "The remaining notes are on the crystal's structure and ground state.", "r²SCAN puts Cu's and Ag's filled d levels too high, so such a compound's gap is typically 0.6 to 1.1 eV too narrow, and can close."], "caution": "Some of these results are doubtful; see the notes after them.", "values": {"electron_mass_mₑ": 1.4, "electron_masses_by_direction_mₑ": {"along a": 1.0, "along c": 1.1, "along b": 3.8}, "electron_density_of_states_mass_mₑ": 2.0, "effective_density_of_conduction_states_at_300_K_per_cm3": 7.2e+19, "conduction_bottom_at": "zone-boundary point k = (0, 1, 0)", "distance_to_the_next_conduction_band_eV": 0.3, "hole_mass_mₑ": 0.83, "hole_masses_by_direction_mₑ": {"along a": 0.4, "along c": 1.2, "along b": 3.3}, "hole_density_of_states_mass_mₑ": 1.0, "effective_density_of_valence_states_at_300_K_per_cm3": 2.5e+19, "valence_top_at": "Γ", "distance_to_the_next_valence_band_eV": 0.19}, "structure": {"cell": {"a": 3.921, "b": 16.68, "c": 11.655}, "sites": [["La", "4a", 0, 0.1113, 0], ["La", "4a", 0, 0.126, 0.3768], ["Cu", "4a", 0, 0.4381, 0.2381], ["Sc", "4a", 0, 0.1936, 0.6765], ["S", "4a", 0, 0.0477, 0.6367], ["S", "4a", 0, 0.2897, 0.0259], ["S", "4a", 0, 0.3086, 0.3278], ["S", "4a", 0, 0.3511, 0.6846], ["S", "4a", 0, 0.4984, 0.9104]], "relaxed_in": "r²SCAN", "starting_structure": "a calculated one from the Alexandria database"}, "ground_state": {"method": "r²SCAN", "program": "dft", "energy_above_hull_meV_per_atom": 16, "magnetic_order": "none"}, "notes_on_the_results": {"notes": ["The gap of these bands, 0.43 eV, is well under HSE06's with spin–orbit coupling, 0.90, so their edges may be other states than the real ones, or have other shapes.", "The remaining notes are on the crystal's structure and ground state.", "The crystal lies 16 meV per atom above another structure of this formula, one built by analogy with a form of La₂BiCuS₅, in space group Pnma."], "on_the_method": {"known_error": "These bands' gap is far from HSE06's, which our tests don't cover, and a light band's mass can then be off by a factor of two or more."}}, "run_times": {"this_property": ["r²SCAN single point with band energies, 6 runs (18 atoms, 81 k-points): from 12 s (bands at 34 k-points) to 62 s (bands at 320 k-points) on 16 vCPUs (AMD EPYC), summing to 3.9 min.", "r²SCAN single point with band energies (18 atoms, 81 k-points, bands at 1 k-point): 31 s on 4 vCPUs (AMD EPYC).", "BoltzTraP2, band interpolation and Boltzmann transport (18 atoms, 6 bands, 472 irreducible k-points): 12 s on 4 vCPUs (AMD EPYC).", "Together these used 65 vCPU-minutes."]}}